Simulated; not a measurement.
{"material": "Hf0.5Zr0.5O2 with Ce on 12.5% of the cation sites, as a (111) film at 0% biaxial strain", "series": ["Hf0.5Zr0.5O2 with n Ce on cation sites, in a cell of 32 formula units, as a (111) film at 0% strain: the number n changes", "Hf0.5Zr0.5O2 with 4 X on cation sites, in a cell of 32 formula units, as a (111) film at 0% strain: the element X changes", "Fluorite oxides with 4 Ce on cation sites, in a cell of 32 formula units, as a (111) film at 0% strain: the host changes", "Hf0.5Zr0.5O2 with 4 Ce on cation sites, in a cell of 32 formula units, as a (111) film: the strain changes"], "method": "Plane-wave PAW DFT in our DFT code, with static nuclei, in a neutral periodic cell of 32 formula units, Hf14Zr14Ce4O64. Structures were searched with the learned potential PET-MAD, which also proposed the steps, and relaxed on r²SCAN+rVV10's forces at the k-point (¼, ¼, ¼). Values in r²SCAN, PBEsol and LDA are each relaxed again in that functional, on its own lattice, and HSE06's are single points on the r²SCAN+rVV10 structures. Energies, gaps and charges are taken on four k-points that include Γ, after a search for lower electronic states, which also tries spin in the main method, and in the others if the gap is narrow. A gap is between the last filled and the first empty level there, a defect's included. The smooth cutoff is centred at 570 eV, or 510 eV in HSE06. The film is a bulk cell with no surfaces, whose plane is held at this strain from the same composition's stress-free polar phase (positive is tensile). It can stretch and shear out of that plane. The polar phase's long axis is a, its polar and spacer layers alternate along b, and its polar axis is c. Space groups are those of the pure oxides. The starting state was tested for a plateau by relaxing its atoms further, towards 0.001 eV/Å, and then its cell if they moved, and any fall of over 0.5 meV per formula unit was kept. The reversed states and any minimum on a route weren't tested so. The cations are in one fixed quasi-random arrangement. Coordinations are Hoppe's effective ones, with their weighted bond lengths. The dopants' and vacancies' sites aren't searched again in the reversed state, so it can differ in energy. Uniform reversal is a climbing elastic band on which the rows of anions along c are held in step, as is the ions' net shift along a and b. The atoms are otherwise free. A barrier is its top over the starting state. That top wasn't tested for a second unstable direction, so a lower way may lie beside it. The polarisation is half the charge that a reversal moves along c, by Berry phases. Those phases, and the images' and the reversed state's energies, are at (¼, ¼, ¼). The steepest slope is the field along c at which the band's own path would run downhill throughout. Nothing is relaxed in a field, so it only estimates the intrinsic coercive field. Real films switch by nuclei and moving walls, at lower fields. The free path holds no atoms, and its barrier depends on the cell's size. It was searched with PET-MAD, on which its way between the saddles rests. The other methods have only the saddle that is highest in the main one.", "known_errors": ["The checks against measurements give mean differences, for r²SCAN+rVV10 unless another method is named. Our marks were set beforehand. A value's is in brackets, and changes between compositions or stresses have to be within 50% of their size, with 80% going the right way.", "The polarisation by the tetragonal route, against spontaneous ones inferred from Y-doped HfO2 films: 12% off on 3 values (mark 20%). This met our marks.", "That polarisation, against √3 times the remanent one of (111) HfO2 films with Ce, Y or Zr: 2.1 times as large on 5 values (mark 20%); the changes are 46% off; 2 of 2 go the right way. This missed our marks. A remanent value counts only the part of a film that is polar and switches.", "The steepest slope of a uniform reversal's energy against its polarisation, on the route where it's least, against the coercive fields along c of (111) HfO2 films with Ce, Y or Zr: 7.7 times as large on 5 values (mark 50%). This missed our marks. Films switch by nuclei and moving walls.", "Barriers have no measured values. Other dopants weren't checked, nor the effects of vacancies or strain.", "VASP's r²SCAN+rVV10 differs by 4% on 22 barriers (of 74 meV per formula unit on average).", "In undoped crystals, on 24 barriers (of 106 meV per formula unit on average), the differences from the RPA are 5% for r²SCAN+rVV10, 7% for r²SCAN, 5% for PBEsol, 9% for LDA and 12% for HSE06.", "The free path is searched twice, the second time harder, and the lower sound one is kept. ", "Our DFT code warns that the Berry phases' mesh is coarse, but 2×2×4 k-points changed 15 polarisations by 0.3% at most.", "Another quasi-random arrangement of the dopants changed 48 uniform barriers by 11% on average, and 37 meV per formula unit at most."], "starting_state": {"r²SCAN+rVV10": {"a_b_c_A": [5.283, 5.099, 5.129], "angles_deg": [89.9, 90.0, 90.0], "volume_per_cation_site_A3": 34.54, "by_element": {"Ce": {"coordination": 6.8, "bond_A": 2.271, "bader_charge_e": 2.41}, "Hf": {"coordination": 6.8, "bond_A": 2.138, "bader_charge_e": 2.73}, "Zr": {"coordination": 6.7, "bond_A": 2.149, "bader_charge_e": 2.69}, "O": {"coordination": 3.4, "bond_A": 2.154, "bader_charge_e": -1.34}}, "mean_anion_shifts_from_fluorite_A": {"tetragonal_along_a": 0.342, "polar_along_c": 0.265, "antipolar_along_c": 0.266}, "mean_stress_in_the_plane_GPa": 0.4}, "gap_eV": {"r²SCAN+rVV10": 2.29, "HSE06": 3.86}}, "uniform_reversal": {"by the tetragonal structure": {"motion": "The threefold oxygens go back through their fluorite sites, and the same layers end polar.", "barrier_meV_per_formula_unit": {"r²SCAN+rVV10": 42.1, "r²SCAN": 42.7, "PBEsol": 37.7, "LDA": 32.8, "HSE06": 40.6}, "polarisation_uC_per_cm2": {"r²SCAN+rVV10": 48.4, "r²SCAN": 46.4, "PBEsol": 48.5, "LDA": 50.0}, "steepest_slope_as_a_field_there_and_back_MV_per_cm": {"r²SCAN+rVV10": [10.3, 10.0], "r²SCAN": [10.2, 9.9], "PBEsol": [9.6, 9.2], "LDA": [8.9, 8.4]}, "reversed_state's_energy_meV_per_formula_unit": {"r²SCAN+rVV10": 3.4, "r²SCAN": 3.4, "PBEsol": 3.5, "LDA": 3.7}, "r²SCAN+rVV10": {"band": "It began as a straight one by the undistorted tetragonal structure, since a band by way of the relaxed tetragonal minimum was higher.", "polarisation_normal_to_the_film_uC_per_cm2": 28.2, "anions'_mean_travel_against_the_cations_A": 0.537, "effective_charge_of_an_anion_over_that_travel_e": -1.94, "images": {"charge_switched_uC_per_cm2": [0.0, 6.4, 12.8, 19.9, 28.9, 37.3, 49.4, 60.4, 68.2, 77.0, 84.0, 90.4, 96.8], "energy_meV_per_formula_unit": [0.0, 5.6, 18.7, 32.7, 39.4, 36.6, 34.4, 39.1, 42.0, 35.4, 21.8, 9.0, 3.4], "largest_force_left_eV_per_A": 0.03}}, "top": {"r²SCAN+rVV10": {"a_b_c_A": [5.263, 5.109, 5.116], "angles_deg": [89.9, 90.4, 90.1], "volume_per_cation_site_A3": 34.39, "by_element": {"Ce": {"coordination": 7.2, "bond_A": 2.284, "bader_charge_e": 2.41}, "Hf": {"coordination": 6.4, "bond_A": 2.13, "bader_charge_e": 2.73}, "Zr": {"coordination": 6.4, "bond_A": 2.144, "bader_charge_e": 2.69}, "O": {"coordination": 3.2, "bond_A": 2.151, "bader_charge_e": -1.34}}, "mean_anion_shifts_from_fluorite_A": {"tetragonal_along_a": 0.284, "polar_along_c": -0.104, "antipolar_along_c": -0.077}, "mean_stress_in_the_plane_GPa": -0.6}, "gap_eV": {"r²SCAN+rVV10": 2.52, "HSE06": 4.04}}}, "with the layers changing roles": {"motion": "The spacer layers turn polar as the polar ones turn into spacers. Halfway is the Pbcn structure, or the tetragonal one where the antipolar shift vanishes.", "barrier_meV_per_formula_unit": {"r²SCAN+rVV10": 39.9, "r²SCAN": 41.0, "PBEsol": 35.8, "LDA": 30.1, "HSE06": 38.7}, "polarisation_uC_per_cm2": {"r²SCAN+rVV10": 48.0, "r²SCAN": 46.0, "PBEsol": 48.0, "LDA": 49.4}, "steepest_slope_as_a_field_there_and_back_MV_per_cm": {"r²SCAN+rVV10": [10.3, 9.1], "r²SCAN": [10.5, 8.7], "PBEsol": [10.0, 8.6], "LDA": [9.1, 7.6]}, "reversed_state's_energy_meV_per_formula_unit": {"r²SCAN+rVV10": 5.1, "r²SCAN": 5.0, "PBEsol": 4.7, "LDA": 5.1}, "antipolar_shift_near_halfway_A": {"r²SCAN+rVV10": 0.02, "r²SCAN": 0.02, "PBEsol": 0.02, "LDA": 0.03}, "r²SCAN+rVV10": {"polarisation_normal_to_the_film_uC_per_cm2": 28.0, "anions'_mean_travel_against_the_cations_A": 0.532, "effective_charge_of_an_anion_over_that_travel_e": -1.94, "images": {"charge_switched_uC_per_cm2": [0.0, 3.0, 7.6, 12.5, 19.3, 29.5, 39.7, 54.7, 66.8, 75.6, 82.9, 89.1, 96.0], "energy_meV_per_formula_unit": [0.0, 1.5, 7.8, 18.4, 32.1, 39.8, 35.9, 35.3, 39.8, 34.8, 22.8, 11.0, 5.1], "largest_force_left_eV_per_A": 0.05}}, "top": {"r²SCAN+rVV10": {"a_b_c_A": [5.263, 5.116, 5.124], "angles_deg": [89.7, 90.3, 90.0], "volume_per_cation_site_A3": 34.5, "by_element": {"Ce": {"coordination": 7.2, "bond_A": 2.289, "bader_charge_e": 2.41}, "Hf": {"coordination": 6.3, "bond_A": 2.13, "bader_charge_e": 2.73}, "Zr": {"coordination": 6.4, "bond_A": 2.146, "bader_charge_e": 2.69}, "O": {"coordination": 3.2, "bond_A": 2.153, "bader_charge_e": -1.34}}, "mean_anion_shifts_from_fluorite_A": {"tetragonal_along_a": 0.285, "polar_along_c": -0.097, "antipolar_along_c": 0.073}, "mean_stress_in_the_plane_GPa": 0.6}, "gap_eV": {"r²SCAN+rVV10": 2.49, "HSE06": 4.02}}}, "across the cation planes": {"motion": "The threefold oxygens go on through a plane of cations, by the Pbcm structure. That moves charge the opposite way to the other two routes.", "barrier_meV_per_formula_unit": {"r²SCAN+rVV10": 148.4, "r²SCAN": 160.0, "PBEsol": 152.3, "LDA": 152.6, "HSE06": 177.9}, "polarisation_uC_per_cm2": {"r²SCAN+rVV10": 70.8, "r²SCAN": 72.1, "PBEsol": 71.1, "LDA": 71.5}, "steepest_slope_as_a_field_there_and_back_MV_per_cm": {"r²SCAN+rVV10": [14.5, 14.7], "r²SCAN": [15.2, 15.3], "PBEsol": [15.1, 15.2], "LDA": [15.9, 16.0]}, "reversed_state's_energy_meV_per_formula_unit": {"r²SCAN+rVV10": 0.1, "r²SCAN": 0.1, "PBEsol": 0.1, "LDA": 0.1}, "r²SCAN+rVV10": {"polarisation_normal_to_the_film_uC_per_cm2": 41.2, "anions'_mean_travel_against_the_cations_A": 0.748, "effective_charge_of_an_anion_over_that_travel_e": -2.04, "images": {"charge_switched_uC_per_cm2": [0.0, 7.9, 18.0, 32.1, 50.3, 70.9, 91.0, 109.0, 123.4, 133.7, 141.6], "energy_meV_per_formula_unit": [0.0, 7.9, 33.0, 76.2, 125.7, 148.1, 127.2, 79.6, 34.4, 8.2, 0.1], "largest_force_left_eV_per_A": 0.05}}, "top": {"r²SCAN+rVV10": {"a_b_c_A": [5.316, 5.047, 5.059], "angles_deg": [91.3, 90.4, 90.2], "volume_per_cation_site_A3": 33.92, "by_element": {"Ce": {"coordination": 6.6, "bond_A": 2.277, "bader_charge_e": 2.4}, "Hf": {"coordination": 6.1, "bond_A": 2.114, "bader_charge_e": 2.72}, "Zr": {"coordination": 6.1, "bond_A": 2.132, "bader_charge_e": 2.67}, "O": {"coordination": 3.0, "bond_A": 2.124, "bader_charge_e": -1.33}}, "mean_anion_shifts_from_fluorite_A": {"tetragonal_along_a": 0.368, "polar_along_c": 0.632, "antipolar_along_c": 0.631}, "mean_stress_in_the_plane_GPa": 1.5}, "gap_eV": {"r²SCAN+rVV10": 2.25, "HSE06": 3.83}}}}, "easiest_uniform_route": {"r²SCAN+rVV10": "with the layers changing roles", "r²SCAN": "with the layers changing roles or by the tetragonal structure (within 2 meV)", "PBEsol": "with the layers changing roles or by the tetragonal structure (within 2 meV)", "LDA": "with the layers changing roles", "HSE06": "with the layers changing roles or by the tetragonal structure (within 2 meV)"}, "lowest_free_path_found": {"search": "PET-MAD relaxed 14 paths, towards 3 reversed states. The one that was kept, by its r²SCAN+rVV10 top, began as the route with the layers changing roles, taken as a moving front. It has 2 high summits in PET-MAD, of which r²SCAN+rVV10 refined 2.", "barrier_meV_per_formula_unit": {"r²SCAN+rVV10": 36.9, "r²SCAN": 38.3, "PBEsol": 32.9, "LDA": 26.6, "HSE06": 37.3}, "r²SCAN+rVV10": {"barrier_eV_per_cell": 1.18, "barrier_over_the_lowest_uniform_one": 0.92, "rows_of_oxygen_at_the_top": {"under a fifth of the way": 8, "on their way": 6, "over four fifths of the way": 2}}, "top": {"r²SCAN+rVV10": {"a_b_c_A": [5.249, 5.122, 5.134], "angles_deg": [89.5, 90.3, 90.1], "volume_per_cation_site_A3": 34.51, "by_element": {"Ce": {"coordination": 7.4, "bond_A": 2.295, "bader_charge_e": 2.42}, "Hf": {"coordination": 6.4, "bond_A": 2.131, "bader_charge_e": 2.73}, "Zr": {"coordination": 6.4, "bond_A": 2.151, "bader_charge_e": 2.69}, "O": {"coordination": 3.2, "bond_A": 2.156, "bader_charge_e": -1.34}}, "mean_anion_shifts_from_fluorite_A": {"tetragonal_along_a": 0.28, "polar_along_c": 0.096, "antipolar_along_c": 0.07}, "mean_stress_in_the_plane_GPa": 1.2}, "gap_eV": {"r²SCAN+rVV10": 2.46, "HSE06": 3.97}}}, "changes": {"from": "Hf0.5Zr0.5O2 with Ce on 12.5% of the cation sites, stress-free", "the barrier to uniform reversal by the tetragonal structure, in meV per formula unit": {"r²SCAN+rVV10": 1.5, "r²SCAN": -4.1, "PBEsol": 1.3, "HSE06": 1.1, "methods_agree_on_the_sign": "too close to tell among these, but there is no value in LDA", "note": "The other case's record lists a doubt on this."}, "the barrier to uniform reversal with the layers changing roles, in meV per formula unit": "Not compared, as the two cases' bands pass by different structures halfway.", "the barrier to uniform reversal across the cation planes, in meV per formula unit": {"r²SCAN+rVV10": 3.7, "r²SCAN": 3.0, "PBEsol": 3.5, "LDA": 5.9, "HSE06": 1.8, "methods_agree_on_the_sign": "too close to tell"}, "the barrier on the lowest free path found, in meV per formula unit": {"r²SCAN+rVV10": -0.9, "r²SCAN": -0.5, "PBEsol": -0.9, "HSE06": -0.3, "methods_agree_on_the_sign": "too close to tell", "note": "In the other case the free path's top may not be its true saddle."}, "the polarisation that reverses by the tetragonal structure, in μC/cm²": {"r²SCAN+rVV10": -0.1, "r²SCAN": 0.0, "PBEsol": 0.0, "LDA": -0.1, "methods_agree_on_the_sign": "too close to tell"}, "the polarisation that reverses across the cation planes, in μC/cm²": {"r²SCAN+rVV10": 0.1, "r²SCAN": 0.0, "PBEsol": 0.0, "LDA": 0.1, "methods_agree_on_the_sign": "too close to tell"}}, "r²SCAN+rVV10_structure_at_the_top_with_the_layers_changing_roles": {"cell_A": [[10.527, 0.047, 0.003], [-0.05, 10.233, 0.003], [-0.05, 0.047, 10.248]], "fractional_positions": {"Ce": "0.9992 0.0009 0.0195; 0.2452 0.4990 0.2665; 0.5049 0.4988 0.5185; 0.4959 0.7515 0.7734", "Hf": "0.0068 0.0026 0.5257; 0.9958 0.2606 0.7733; 0.0064 0.5009 0.5270; 0.9918 0.7570 0.2776; 0.2585 0.2493 0.5218; 0.2518 0.7541 0.5245; 0.4937 0.2446 0.2660; 0.4951 0.2532 0.7757; 0.5067 0.4917 0.0288; 0.4933 0.7571 0.2740; 0.7423 0.9973 0.7745; 0.7569 0.2534 0.0286; 0.7597 0.2576 0.5293; 0.7545 0.7477 0.0267", "Zr": "0.9941 0.2570 0.2794; 0.9995 0.5038 0.0207; 0.9944 0.7505 0.7681; 0.2444 0.9972 0.2737; 0.2453 0.9987 0.7724; 0.2528 0.2501 0.0149; 0.2448 0.5007 0.7710; 0.2546 0.7574 0.0245; 0.5088 0.9958 0.0246; 0.5063 0.0040 0.5191; 0.7484 0.0049 0.2760; 0.7490 0.5022 0.2752; 0.7423 0.4944 0.7797; 0.7567 0.7594 0.5226", "O": "0.1594 0.1200 0.1338; 0.0881 0.1129 0.3784; 0.1647 0.1111 0.6242; 0.0997 0.1248 0.8741; 0.0965 0.3698 0.1433; 0.1411 0.3645 0.4039; 0.1022 0.3730 0.6488; 0.1474 0.3730 0.8956; 0.1497 0.6190 0.1203; 0.0907 0.6226 0.3871; 0.1508 0.6191 0.6318; 0.0856 0.6116 0.8740; 0.1064 0.8664 0.1528; 0.1485 0.8721 0.3994; 0.1012 0.8710 0.6456; 0.1445 0.8682 0.8925; 0.4062 0.1263 0.1330; 0.3415 0.1306 0.3839; 0.4157 0.1392 0.6293; 0.3423 0.1430 0.8746; 0.3588 0.3710 0.1361; 0.3949 0.3674 0.3901; 0.3491 0.3744 0.6484; 0.4012 0.3868 0.8917; 0.4090 0.6306 0.1347; 0.3496 0.6425 0.3873; 0.3878 0.6307 0.6367; 0.3346 0.6363 0.8873; 0.3532 0.8749 0.1531; 0.4004 0.8827 0.3974; 0.3495 0.8847 0.6430; 0.3875 0.8913 0.9034; 0.6555 0.1143 0.1314; 0.5919 0.1172 0.3791; 0.6674 0.1187 0.6319; 0.5890 0.1094 0.8778; 0.6033 0.3631 0.1474; 0.6528 0.3701 0.3962; 0.6107 0.3660 0.6534; 0.6471 0.3620 0.8997; 0.6596 0.6079 0.1287; 0.6012 0.6245 0.3762; 0.6571 0.6251 0.6408; 0.5948 0.6049 0.8896; 0.6013 0.8623 0.1424; 0.6496 0.8738 0.3922; 0.6084 0.8799 0.6412; 0.6482 0.8698 0.8999; 0.8976 0.1412 0.1431; 0.8398 0.1420 0.3872; 0.9179 0.1475 0.6294; 0.8417 0.1324 0.8851; 0.8497 0.3864 0.1441; 0.8988 0.3901 0.3966; 0.8559 0.3899 0.6468; 0.8950 0.3766 0.8974; 0.9071 0.6392 0.1357; 0.8428 0.6442 0.3806; 0.9053 0.6415 0.6276; 0.8415 0.6270 0.8898; 0.8475 0.8781 0.1497; 0.9004 0.8886 0.3958; 0.8534 0.8926 0.6415; 0.8877 0.8714 0.8887"}}, "run_times": ["tighter r²SCAN+rVV10 relaxations of the phases in our DFT code, 6 runs (96 atoms): 55 to 155 s each on 8 vCPUs (AMD EPYC, AMD EPYC 9755, Intel Xeon).", "one route's r²SCAN+rVV10 relaxations and elastic bands in our DFT code, with starts and steps from PET-MAD, 4 runs (96 atoms): 690 to 1,896 s each on 8 vCPUs (AMD EPYC 9755).", "a search for paths with PET-MAD, and its r²SCAN+rVV10 saddles in our DFT code, 2 runs (96 atoms): 865 to 1,143 s each on 16 vCPUs (Intel Xeon 6975P-C, Intel Xeon Platinum 8488C).", "r²SCAN+rVV10 single points in our DFT code, with a search for lower electronic states and Bader charges (96 atoms): 1,530 s on 8 vCPUs (AMD EPYC).", "the phases, bands and saddle relaxed again in r²SCAN, in our DFT code, with steps from PET-MAD, 2 runs (96 atoms): 125 to 1,997 s each on 8 vCPUs (AMD EPYC, AMD EPYC 9755).", "tighter r²SCAN relaxations of the phases in our DFT code, 2 runs (96 atoms): 99 to 492 s each on 8 vCPUs (AMD EPYC, AMD EPYC 9755).", "r²SCAN single points in our DFT code, with a search for lower electronic states (96 atoms): 756 s on 8 vCPUs (AMD EPYC).", "the phases, bands and saddle relaxed again in PBEsol, in our DFT code, with steps from PET-MAD, 2 runs (96 atoms): 79 to 1,474 s each on 8 vCPUs (AMD EPYC, AMD EPYC 9755).", "tighter PBEsol relaxations of the phases in our DFT code, 2 runs (96 atoms): 95 to 216 s each on 8 vCPUs (AMD EPYC, AMD EPYC 9755).", "PBEsol single points in our DFT code, with a search for lower electronic states (96 atoms): 486 s on 8 vCPUs (AMD EPYC).", "the phases, bands and saddle relaxed again in LDA, in our DFT code, with steps from PET-MAD, 2 runs (96 atoms): 86 to 2,215 s each on 8 vCPUs (AMD EPYC, AMD EPYC 9755).", "tighter LDA relaxations of the phases in our DFT code, 2 runs (96 atoms): 47 to 163 s each on 8 vCPUs (AMD EPYC, AMD EPYC 9755).", "LDA single points in our DFT code, with a search for lower electronic states (96 atoms): 366 s on 8 vCPUs (AMD EPYC).", "HSE06 single points in our DFT code, with a search for lower electronic states, 2 runs (96 atoms): 99 to 110 s each on one H100.", "r²SCAN+rVV10 single points in our DFT code, with a search for lower electronic states and Berry phases (96 atoms): 2,908 s on 8 vCPUs (AMD EPYC 9755).", "r²SCAN single points in our DFT code, with a search for lower electronic states and Berry phases (96 atoms): 2,603 s on 8 vCPUs (AMD EPYC 9755).", "PBEsol single points in our DFT code, with a search for lower electronic states and Berry phases (96 atoms): 1,510 s on 8 vCPUs (AMD EPYC 9755).", "LDA single points in our DFT code, with a search for lower electronic states and Berry phases (96 atoms): 1,555 s on 8 vCPUs (AMD EPYC 9755)."]}